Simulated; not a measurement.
{"formula": "Mg2PdAg", "space_group": "Fm-3m", "property": "orbital make-up of the electronic states", "method": {"name": "r²SCAN, with Löwdin's projections of the states", "program": "our DFT code", "known_error": "In our tests on 61 crystals, our DFT code and VASP agreed within 0.05 eV on a centre and 1 point on a share nine times in ten, but another choice of orbitals often changes a share by 10 to 60% of itself, and typically moves a centre by 0.1 eV, or by 0.3 for an early metal's d and 0.7 for a metal's p."}, "notes": ["Our DFT code projects the states on free atoms' orbitals, made orthogonal by Löwdin's method, and our own script averages over energy, so counts and shares are approximate.", "A shell's centre is the mean energy of the middle 80% of its filled states, over all its element's atoms, and its marks are the means around their 10% and 90% points. Its count includes its share of the bonds, so a formally empty shell has one too.", "Energies are from the Fermi level, and states are counted down to −12 eV. A shell may have gaps between its marks, so its centre is a mean and needn't be a level. Weight in a distant band can pull a mark far out, and the centre too.", "Densities of states are of both spins, and are converged to about 5%, except beside narrow peaks and in dips. Those at the Fermi level are averaged over about 0.1 eV, so beside a steep edge they take in its tail."], "caution": "Some of these results are doubtful; see the notes after them.", "structure": {"cell": {"a": 6.454}, "sites": [["Mg", "8c", 0.25, 0.25, 0.25], ["Pd", "4a", 0, 0, 0], ["Ag", "4b", 0.5, 0.5, 0.5]], "relaxed_in": "r²SCAN", "starting_structure": "a calculated one from the Alexandria database"}, "values": {"filled_shells": {"Pd 4d": {"electrons_per_atom": 9.7, "centre_eV": -3.03, "lower_mark_eV": -4.2, "upper_mark_eV": -2.2}, "Ag 4d": {"electrons_per_atom": 9.9, "centre_eV": -5.5, "lower_mark_eV": -5.9, "upper_mark_eV": -4.5}}, "states_at_the_fermi_level_per_eV_per_atom": 0.32, "mean_states_per_eV_per_atom_in_ranges_from_the_fermi_level": {"−1.5 to 0 eV": 0.32, "−0.3 to 0 eV": 0.33, "0 to 0.3 eV": 0.31, "0 to 1.5 eV": 0.27}, "shares_at_the_fermi_level_percent": {"Pd 4d": 12, "Ag 4d": 2, "the rest": 86}, "states_at_the_fermi_level_per_eV_per_atom_of_its_element": {"Pd 4d": 0.15, "Ag 4d": 0.032}}, "ground_state": {"method": "r²SCAN", "program": "our DFT code", "energy_above_hull_meV_per_atom": 7, "magnetic_order": "none"}, "notes_on_the_results": {"notes": ["Within 1.5 eV of the Fermi level the density of states, per eV and atom and averaged over about 0.1 eV, is highest (0.36) at −0.70 eV. Within 1.5 eV of the Fermi level it is lowest (0.22) at the lower end of that range.", "The rest of the states lies in shells that aren't named, such as most elements' outer s, or in no orbital, as between the atoms. At the Fermi level it is so large that the named shells are a poor description. Most metals' empty p shells aren't projected on, so their neighbours' counts and shares take in part of that weight.", "The remaining notes are on the crystal's structure and ground state.", "Another structure of this formula, one from the Materials Project in space group P4/mmm, lies 6 meV per atom below the crystal."]}, "run_times": {"this_property": ["Our DFT code, r²SCAN single point with density of states (4 atoms, 10×10×10 k-mesh, 18×18×18 k-mesh for the density of states): 14 s on 4 vCPUs (Intel Xeon)."]}}